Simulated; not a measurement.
{"formula": "MgAl2TeS6", "space_group": "C2/c", "property": "elastic stiffness", "method": {"name": "r²SCAN, from the stresses under strains of about 1% with the atoms relaxed, at 0 K", "program": "dft", "known_error": "In our tests of r²SCAN on semiconductors and insulators without moments, the bulk modulus was typically 6% from the measured one (167 crystals), and the shear modulus 4%, mostly too high (57)."}, "notes": ["The constants are the independent ones, in Voigt's notation, with x along a and y in the plane of a and b.", "The first three moduli are a polycrystal's, as Hill's means of Reuss's and Voigt's bounds, and they give the sound speeds and the Debye temperature. The hydrostatic bulk modulus is a single crystal's, in the limit of zero pressure. The minimum conductivity is Cahill's estimate of what vibrations alone would carry in the same solid fully disordered, at high temperature, and isn't the crystal's.", "An elastically stable crystal can still have unstable vibrations.", "The values leave out spin–orbit coupling.", "The remaining notes are on the crystal's structure and ground state.", "The gap in r²SCAN is typically 20 to 30% too narrow, by our tests."], "values": {"bulk_modulus_GPa": 54.1, "shear_modulus_GPa": 27.6, "young_modulus_GPa": 70.8, "poisson_ratio": 0.28, "elastically_stable": true, "elastic_constants_GPa": {"C11": 99.4, "C12": 33.7, "C13": 33.0, "C22": 78.4, "C23": 35.6, "C33": 109, "C44": 31.5, "C55": 23.5, "C66": 24.7, "C15": -0.8, "C25": -3.3, "C35": 1.5, "C46": 4.8}, "density_g_per_cm3": 3.06, "hydrostatic_bulk_modulus_GPa": 53.6, "bulk_modulus_bounds_GPa": [53.6, 54.6], "shear_modulus_bounds_GPa": [27.0, 28.3], "universal_anisotropy_index": 0.25, "bulk_over_shear_modulus": 1.96, "young_moduli_along_x_y_z_GPa": [81.5, 60.4, 89.0], "linear_compressibilities_along_x_y_z_per_TPa": [5.72, 8.19, 4.75], "longitudinal_sound_speed_km_per_s": 5.45, "transverse_sound_speed_km_per_s": 3.0, "mean_sound_speed_km_per_s": 3.35, "debye_temperature_K": 358, "minimum_lattice_thermal_conductivity_W_per_m_K": 0.82}, "structure": {"cell": {"a": 12.347, "b": 10.736, "c": 6.716, "beta": 103.91}, "sites": [["Mg", "4e", 0, 0.097, 0.25], ["Al", "8f", 0.1971, 0.4074, 0.248], ["Te", "4e", 0, 0.7339, 0.25], ["S", "8f", 0.1082, 0.0951, 0.6358], ["S", "8f", 0.1354, 0.2234, 0.112], ["S", "8f", 0.1393, 0.4331, 0.5367]], "relaxed_in": "r²SCAN", "starting_structure": "a calculated one from the Alexandria database"}, "ground_state": {"method": "r²SCAN", "program": "dft", "energy_above_hull_meV_per_atom": 74, "magnetic_order": "none"}, "run_times": {"this_property": ["r²SCAN relaxation in a fixed cell for the elastic constants, 9 runs (20 atoms, 48 k-points): from 9 s (3 steps) to 57 s (5 steps) on 16 vCPUs, summing to 3.5 min."]}}